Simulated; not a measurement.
{"formula": "ZnBeS2", "space_group": "P-4m2", "property": "Raman spectrum", "method": {"name": "harmonic modes at Γ, from force constants, Born charges and Raman tensors by perturbation theory in r²SCAN, with Placzek's formula for a powder's areas at 532 nm and 300 K, off resonance", "program": "The DFT code, with our own scripts for the modes, their symmetries and their areas", "known_error": "In our tests on 40 insulators, half of 110 measured Raman lines were met within 1.4%, and nine in ten within 7%; the line of largest area was the one that is measured strongest in 8 of 10 crystals (whose spectra we took from memory), and no efficiency was set against a measured one."}, "notes": ["Strongest means of largest area. Widths aren't calculated, and a narrow line may stand taller.", "Only a few kinds of bond are examined in naming a mode's motion, so it may also stretch others.", "Stability away from Γ wasn't calculated.", "The remaining notes are on the crystal's structure and ground state.", "The gap in r²SCAN is typically 20 to 30% too narrow, by our tests."], "caution": "Some of these results are doubtful; see the notes after them.", "values": {"lines_allowed_by_symmetry": 6, "strongest_line_cm-1": 151, "strongest_line_percent_of_area": 46, "strongest_line_efficiency_1e-9_per_cm_per_sr": 130, "total_efficiency_1e-9_per_cm_per_sr": 280, "lines": [{"frequency_cm-1": 151, "symmetry": "E", "area_percent_of_strongest": 100, "kinetic_energy_and_motion": "S 50%, Zn 36%"}, {"frequency_cm-1": 279, "symmetry": "B2", "area_percent_of_strongest": "<1", "kinetic_energy_and_motion": "Zn 52%, S 46%"}, {"frequency_cm-1": 319, "symmetry": "E", "area_percent_of_strongest": 21, "kinetic_energy_and_motion": "S 83%, Zn 17%"}, {"frequency_cm-1": 353, "symmetry": "A1", "area_percent_of_strongest": 87, "kinetic_energy_and_motion": "S 100%"}, {"frequency_cm-1": 474, "symmetry": "E", "area_percent_of_strongest": 7, "kinetic_energy_and_motion": "Be 80%, S 20%; stretches Be–S"}, {"frequency_cm-1": 562, "symmetry": "B2", "area_percent_of_strongest": 1, "kinetic_energy_and_motion": "Be 91%; stretches Be–S"}], "optical_modes_by_where_symmetry_allows_them": {"Raman": "A1", "Raman and infrared": "2B2 + 3E"}, "mean_electronic_permittivity": 5.21}, "structure": {"cell": {"a": 3.608, "c": 5.189}, "sites": [["Zn", "1a", 0, 0, 0], ["Be", "1c", 0.5, 0.5, 0.5], ["S", "2g", 0, 0.5, 0.2772]], "relaxed_in": "r²SCAN", "starting_structure": "a calculated one from the Open Quantum Materials Database"}, "ground_state": {"method": "r²SCAN", "program": "dft", "energy_above_hull_meV_per_atom": 32, "magnetic_order": "none"}, "notes_on_the_results": {"notes": ["The line at 353 cm⁻¹ is 87% as strong as the strongest, so a small error could make them change places.", "Polar modes are given at their transverse frequencies, with only the Raman area that is scattered within about 15 cm⁻¹ of those. Their longitudinal and oblique waves scatter at other frequencies, up to 613 cm⁻¹, and are left out of the lines, the total and the shares."]}, "run_times": {"this_property": ["r²SCAN DFPT Γ-point phonons, permittivity and Born charges with their ground state (4 atoms, 150 k-points, further k-points of its own for the field's response): 21 s on 4 vCPUs (Intel Xeon).", "r²SCAN DFPT Raman tensors and χ⁽²⁾ with their ground state (4 atoms, 75 k-points, 700-point k-mesh for the density and further k-points of its own for the field's response): 20 s on 16 vCPUs (Intel Xeon).", "Together these used 6.7 vCPU-minutes."]}}